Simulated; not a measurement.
{"formula": "AcGeIrO6", "space_group": "P-31c", "property": "effective masses", "method": {"name": "r²SCAN without spin–orbit coupling or phonons, as the bare bands' conductivity masses, averaged over each edge's carriers at 300 K", "program": "The DFT code and BoltzTraP2 26.3.1", "known_error": "We have no test on magnets or on bands as narrow as its electrons', whose masses depend strongly on the functional, and whose real carriers often hop as small polarons."}, "notes": ["A carrier's mass is the harmonic mean over directions.", "The distance to the next band is the least at one k-point, among the states within 0.1 eV of the edge.", "The moments are held in their order, which a real crystal may have lost at 300 K. Another order, even of nearly the same energy, can halve or double a heavy mass.", "Values are capped at 50 mₑ. A heavier mass is only rough, and the interpolation's noise can make it far too light.", "Coordinates of k are in the reciprocal axes of the conventional cell.", "The remaining notes are on the crystal's structure and ground state.", "The ground state's two gaps alone don't show whether spin–orbit coupling has inverted the bands.", "With spin–orbit coupling a gap in r²SCAN is usually too narrow, unless the bands are inverted, so it needn't be nearer the real one than the gap without.", "The magnetic orders were compared without spin–orbit coupling, which is strong on Ir, and can change which is lowest.", "r²SCAN can choose the wrong magnetic order, or give one to a crystal that really has none."], "caution": "Some of these results are doubtful; see the notes after them.", "structure": {"cell": {"a": 5.138, "c": 10.731}, "sites": [["Ac", "2b", 0, 0, 0], ["Ge", "2c", "1/3", "2/3", 0.25], ["Ir", "2d", "2/3", "1/3", 0.25], ["O", "12i", 0.0091, 0.386, 0.1497]], "relaxed_in": "r²SCAN", "starting_structure": "a calculated one from the Alexandria database"}, "values": {"electron_mass_mₑ": 38, "electron_masses_by_direction_mₑ": {"in the ab plane": 27, "along c": "over 50"}, "electron_density_of_states_mass_mₑ": 29, "effective_density_of_conduction_states_at_300_K_per_cm3": 3.8e+21, "conduction_bottom_at": "near k = (0.25, 0, 0)", "distance_to_the_next_conduction_band_of_its_spin_eV": 0.0, "hole_mass_mₑ": 2.8, "hole_masses_by_direction_mₑ": {"in the ab plane": 1.9, "along c": "over 50"}, "hole_density_of_states_mass_mₑ": 5.0, "effective_density_of_valence_states_at_300_K_per_cm3": 2.8e+20, "valence_top_at": "near k = (0.66, −0.33, 0.25)", "distance_to_the_next_valence_band_of_its_spin_eV": 0.39}, "ground_state": {"method": "r²SCAN", "program": "dft", "energy_above_hull_meV_per_atom": 15, "magnetic_order": "antiferromagnetic"}, "notes_on_the_results": {"notes": ["Spin–orbit coupling, which is left out, takes much of r²SCAN's gap, so the real masses may be far from these, and even several times lighter.", "Electrons, whose edge lies at a point near k = (0.25, 0, 0): 26.7 mₑ in the ab plane and 210 along c, with a harmonic mean of 37.6. Their density-of-states mass, with all bands and valleys, is 28.5 mₑ. At the edge's own wavevector, the next band of its spin lies 0.12 eV higher. Among the states within 0.1 eV of the edge, that vertical distance falls to zero.", "Holes, whose edge lies at a point near k = (0.66, −0.33, 0.25): 1.89 mₑ in the ab plane and 93 along c, with a harmonic mean of 2.81. Their density-of-states mass, with all bands and valleys, is 5.00 mₑ. At the edge's own wavevector, the next band of its spin lies 0.54 eV lower. Among the states within 0.1 eV of the edge, that vertical distance falls to about 0.39 eV.", "HSE06 puts the conduction bottom at L, so the electrons' masses may differ from these.", "The gap of these bands, 0.42 eV, is well under HSE06's, 1.60, but HSE06 can overstate the gaps of such compounds, so either may be the nearer.", "The real crystal may be a metal, without these band edges.", "The remaining notes are on the crystal's structure and ground state.", "Without a U, the gap in r²SCAN of a compound with moments on an open d shell can be several times too narrow.", "By the formula's charges, its Ir has four 5d electrons, and in an octahedron spin–orbit coupling usually leaves such an ion with no moment (J = 0). So the real crystal may well have no moments on Ir, and no order of them. In our tests K₂OsBr₆ and Ba₂YIrO₆ kept their moments even with the coupling, though both are really non-magnetic (Warzanowski et al., doi:10.1103/PhysRevB.108.125120, 2023; and Hammerath et al., arXiv:1707.06027, 2017)."]}, "run_times": {"this_property": ["r²SCAN single point with band energies, 6 runs (18 atoms, 256 k-points, spin-polarised): from 48 s (bands at 2 k-points) to 3.5 min (bands at 320 k-points) on 16 vCPUs (Intel Xeon), summing to 12 min.", "BoltzTraP2, band interpolation and Boltzmann transport (18 atoms, 8 bands, 156 irreducible k-points): 5 s on 4 vCPUs (AMD EPYC).", "Together these used 3.1 vCPU-hours."]}}